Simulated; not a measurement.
{"series": "H, at the vacancy that O75 leaves in a stack of amorphous Al₂O₃ on amorphous InGa₃Zn₂O₈, and in stacks made from the same glass, by the channel's share of In among In and Ga", "what_changes": "the channel's share of In among In and Ga, and with it the glass's own bonds and built-in field, as it rearranged when its cations were replaced. So a change between members is partly an accident of this small cell, and needn't have the sign of the mean over a film", "about": "These values are gathered from the members' own records, and the series may have further members that aren't given here. A pair of members is compared in the methods that have both. The methods disagree on it if two put it in opposite orders, each by more than any stated margin, and it's otherwise too close to tell if one is within that margin. Signs are counted likewise. A percentage is null where the mean size is within the margin. Agreement between methods doesn't show that they're right.", "quantities": [{"quantity": "the binding energy against the free atoms or radicals, in eV, with the Fermi level at mid-gap in the material that each member names", "methods_and_checks": [{"for": ["25%: a vacancy of O, with amorphous InGa₃Zn₂O₈", "75%: a vacancy of O, with amorphous In₃GaZn₂O₈"], "about": "Plane-wave PAW DFT, with waves that fade out about a cutoff of 510 eV and end at 561, the one k-point (¼, ¼, ¼) and 0.01 eV of Gaussian smearing. The meta-GGA r²SCAN and the screened hybrid HSE06 each relaxed all the atoms, at a fixed lattice. The learned potential PET-MAD proposed the forms. Each defect is in its lowest held charge, and a group such as OH is whole unless a note says otherwise. A layer's band edges are calculated apart, in the same functional on a k-mesh, and lined up by the potential at its inner atoms. They are the bulk material's, and lack a thin layer's confinement, though a monolayer's are those of the lone sheet. A crystal's have r²SCAN's shift from spin–orbit coupling, which nothing else has, and a glass's lie in the tails of its bands. Against 10 measured activation energies of H₂'s reaction with dangling bonds and of the H's loss, with zero-point terms, HSE06 was 0.35 eV off on average (16% of their size). That missed our marks, but beat predicting no change between like cases. The others' mean misses were: HISS 0.36 eV (17%), r²SCAN 0.39 eV (18%). At the Si and Ge of a channel, its barriers counted from H₂ in the gas were on average 0.33 eV too low (21%), and its energies to free an H atom 0.48 eV too high (18%). Some of the measured barriers count from H₂ dissolved in the oxide, which could move that first error by 0.1 eV (6%) either way. Those are all in Si, SiGe, SiC or SiO₂, and no other material's, passivant's or step's energy was checked. r²SCAN's anharmonic X–H stretches were on average 2.6% from 12 measured ones, some of them on free surfaces. That failed our check, as it did no better between like cases than predicting no change. Against 10 measured levels of dangling bonds at Si and SiC under SiO₂, HSE06 was 0.58 eV off on average (28% of the gap). That failed our check, as it did no better between like cases than predicting no change. On Si its +1/0 levels were on average 0.31 eV too low (28%), and its 0/−1 levels 0.13 eV too high (12%). On SiC those of a C adatom over a second-layer C, which may not be the measured centre, were 2.01 eV too high (62%). Against 46 measured levels of main-group defects in bulk crystals, placed in the middle of such stacks' channels, HSE06 gave a value for 43, and was 0.13 eV off on average (7% of the gap). That missed our marks, but beat predicting no change between like cases. Against 24 measured levels of transition metals placed likewise, HSE06 was 0.18 eV off on average (13% of the gap). That passed our check. Against 9 measured levels in insulators, which are less surely assigned, HSE06 gave a value for 7, and was 0.54 eV off on average (8% of the insulator's calculated gap), mostly too low. That missed our marks, but beat predicting no change between like cases. Against 36 measured valence offsets at insulators, HSE06 was 0.73 eV off on average (36% of their size), mostly too low. That missed our marks, but beat predicting no change between like cases. HSE06's isotropic hyperfine couplings were a median of 22% from 9 measured ones. That missed our marks, but beat predicting no change between like cases."}, {"for": ["50%: a vacancy of O, with amorphous InGaZnO₄"], "about": "Plane-wave PAW DFT, with waves that fade out about a cutoff of 510 eV and end at 561, the one k-point (¼, ¼, ¼) and 0.01 eV of Gaussian smearing. The meta-GGA r²SCAN and the screened hybrid HSE06 each relaxed all the atoms, at a fixed lattice. The learned potential PET-MAD proposed the forms. Each defect is in its lowest held charge, and a group such as OH is whole unless a note says otherwise. A layer's band edges are calculated apart, in the same functional on a k-mesh, and lined up by the potential at its inner atoms. They are the bulk material's, and lack a thin layer's confinement, though a monolayer's are those of the lone sheet. A crystal's have r²SCAN's shift from spin–orbit coupling, which nothing else has, and a glass's lie in the tails of its bands. Against 10 measured activation energies of H₂'s reaction with dangling bonds and of the H's loss, with zero-point terms, HSE06 was 0.35 eV off on average (16% of their size). That missed our marks, but beat predicting no change between like cases. The others' mean misses were: HISS 0.36 eV (17%), r²SCAN 0.39 eV (18%). At the Si and Ge of a channel, its barriers counted from H₂ in the gas were on average 0.33 eV too low (21%), and its energies to free an H atom 0.48 eV too high (18%). Some of the measured barriers count from H₂ dissolved in the oxide, which could move that first error by 0.1 eV (6%) either way. Those are all in Si, SiGe, SiC or SiO₂, and no other material's, passivant's or step's energy was checked. r²SCAN's anharmonic X–H stretches were on average 2.6% from 12 measured ones, some of them on free surfaces. That failed our check, as it did no better between like cases than predicting no change. Against 10 measured levels of dangling bonds at Si and SiC under SiO₂, HSE06 was 0.58 eV off on average (28% of the gap). That failed our check, as it did no better between like cases than predicting no change. On Si its +1/0 levels were on average 0.31 eV too low (28%), and its 0/−1 levels 0.13 eV too high (12%). On SiC those of a C adatom over a second-layer C, which may not be the measured centre, were 2.01 eV too high (62%). Against 46 measured levels of main-group defects in bulk crystals, placed in the middle of such stacks' channels, HSE06 gave a value for 43, and was 0.13 eV off on average (7% of the gap). That missed our marks, but beat predicting no change between like cases. Against 24 measured levels of transition metals placed likewise, HSE06 was 0.18 eV off on average (13% of the gap). That passed our check. Against 9 measured levels in insulators, which are less surely assigned, HSE06 gave a value for 7, and was 0.54 eV off on average (8% of the insulator's calculated gap), mostly too low. That missed our marks, but beat predicting no change between like cases. Against 36 measured valence offsets at insulators, HSE06 was 0.73 eV off on average (36% of their size), mostly too low. That missed our marks, but beat predicting no change between like cases. HSE06's isotropic hyperfine couplings were a median of 22% from 9 measured ones. That missed our marks, but beat predicting no change between like cases. For amorphous Al₂O₃ on amorphous InGaZnO₄, the HSE06 barrier for holes from amorphous InGaZnO₄ into amorphous Al₂O₃, as a mean over its interfaces, is 1.21 eV (127%) under one laboratory's measurement, and has the opposite sign, so which side's band edge is the higher is probably wrong here."}], "members": [{"member": "25%: a vacancy of O, with amorphous InGa₃Zn₂O₈", "note": "At mid-gap HSE06 has the charge +2 when bare, and +3 with the passivant. In HSE06's charge +3 the passivant has left the vacancy's neighbours, and bonds only to O224. The vacancy has itself moved or spread, so that charge's energies and levels include a rearrangement, which the bare defect's may lack. In HSE06's charge +2 the passivant has left the vacancy's neighbours, and bonds only to O224. That charge's energies and levels are those of the open vacancy with the passivant beside it. With the passivant: In HSE06 these atoms have left their sites in the clean stack, by up to 2.1 Å: in charge +3, O224. The energies and levels of such a charge include that rearrangement.", "HSE06": 4.19, "HISS": 4.24, "r²SCAN": 3.92}, {"member": "50%: a vacancy of O, with amorphous InGaZnO₄", "note": "At mid-gap HSE06 has the charge +2 when bare, and +3 with the passivant. In HSE06's charge +3 the passivant has left the vacancy's neighbours, and bonds only to O206. The vacancy has itself moved or spread, so that charge's energies and levels include a rearrangement, which the bare defect's may lack. Bare: In HSE06's charge +2 every held start rebonded, so that the defect left the site at which it was made, or spread into the glass. A level to a charge that stayed includes that rearrangement, which needn't be undone when the carrier returns. With the passivant: In HSE06 these atoms have left their sites in the clean stack, by up to 2.2 Å: in charge +3, In30, O237 and O243. The energies and levels of such a charge include that rearrangement. With the passivant: In HSE06's charge +3 the stack has rebonded well beyond the defect, and an atom over 5 Å away has moved by over 1 Å. Its energy and levels include that rearrangement.", "HSE06": 4.2, "HISS": 4.6, "r²SCAN": 3.71}, {"member": "75%: a vacancy of O, with amorphous In₃GaZn₂O₈", "note": "At mid-gap HSE06 has the charge +2 when bare, and +3 with the passivant. Bare: In HSE06's charge +2 the atoms that have moved or rebonded reach nearly or right across the cell, so that form may need its own periodic images. In HSE06's charge +3 the passivant has left the vacancy's neighbours, and bonds only to O261. The vacancy has itself moved or spread, so that charge's energies and levels include a rearrangement, which the bare defect's may lack. Bare: In HSE06's charge +2 every held start rebonded, so that the defect left the site at which it was made, or spread into the glass. A level to a charge that stayed includes that rearrangement, which needn't be undone when the carrier returns. Bare: In charge +2 the atoms ended in different forms in HSE06 and r²SCAN, so part of their difference is one of structure. With the passivant: In HSE06 these atoms have left their sites in the clean stack, by up to 1.7 Å: in charge +3, O243. The energies and levels of such a charge include that rearrangement. With the passivant: In charge +3 the atoms ended in different forms in HSE06 and r²SCAN, so part of their difference is one of structure. With the passivant: In HSE06's charge +3 the stack has rebonded well beyond the defect, and an atom over 5 Å away has moved by over 1 Å. Its energy and levels include that rearrangement.", "HSE06": 3.6, "HISS": 3.78, "r²SCAN": 3.28}], "agreement": {"margin": 0.05, "all methods": {"on_each_member's_sign": {"agree": 3, "disagree": 0}, "on_each_pair's_order": {"agree": 2, "disagree": 1}}, "HISS against HSE06": {"on_each_member's_sign": {"agree": 3, "disagree": 0}, "on_each_pair's_order": {"agree": 2, "disagree": 0, "too_close_to_tell": 1}, "mean_difference": 0.21, "mean_absolute_difference_as_percent_of_the_mean_size": 5.3, "mean_absolute_difference_in_changes_between_members_as_percent_of_their_mean_size": 58.3}, "r²SCAN against HSE06": {"on_each_member's_sign": {"agree": 3, "disagree": 0}, "on_each_pair's_order": {"agree": 2, "disagree": 0, "too_close_to_tell": 1}, "mean_difference": -0.36, "mean_absolute_difference_as_percent_of_the_mean_size": 9.0, "mean_absolute_difference_in_changes_between_members_as_percent_of_their_mean_size": 36.7}}}, {"quantity": "the energy that passivation takes up, in eV, with atoms exchanged with their elements and the Fermi level at mid-gap in the material that each member names", "methods_and_checks": [{"for": ["25%: a vacancy of O, with amorphous InGa₃Zn₂O₈", "75%: a vacancy of O, with amorphous In₃GaZn₂O₈"], "about": "Plane-wave PAW DFT, with waves that fade out about a cutoff of 510 eV and end at 561, the one k-point (¼, ¼, ¼) and 0.01 eV of Gaussian smearing. The meta-GGA r²SCAN and the screened hybrid HSE06 each relaxed all the atoms, at a fixed lattice. The learned potential PET-MAD proposed the forms. Each defect is in its lowest held charge, and a group such as OH is whole unless a note says otherwise. A layer's band edges are calculated apart, in the same functional on a k-mesh, and lined up by the potential at its inner atoms. They are the bulk material's, and lack a thin layer's confinement, though a monolayer's are those of the lone sheet. A crystal's have r²SCAN's shift from spin–orbit coupling, which nothing else has, and a glass's lie in the tails of its bands. Against 10 measured activation energies of H₂'s reaction with dangling bonds and of the H's loss, with zero-point terms, HSE06 was 0.35 eV off on average (16% of their size). That missed our marks, but beat predicting no change between like cases. The others' mean misses were: HISS 0.36 eV (17%), r²SCAN 0.39 eV (18%). At the Si and Ge of a channel, its barriers counted from H₂ in the gas were on average 0.33 eV too low (21%), and its energies to free an H atom 0.48 eV too high (18%). Some of the measured barriers count from H₂ dissolved in the oxide, which could move that first error by 0.1 eV (6%) either way. Those are all in Si, SiGe, SiC or SiO₂, and no other material's, passivant's or step's energy was checked. r²SCAN's anharmonic X–H stretches were on average 2.6% from 12 measured ones, some of them on free surfaces. That failed our check, as it did no better between like cases than predicting no change. Against 10 measured levels of dangling bonds at Si and SiC under SiO₂, HSE06 was 0.58 eV off on average (28% of the gap). That failed our check, as it did no better between like cases than predicting no change. On Si its +1/0 levels were on average 0.31 eV too low (28%), and its 0/−1 levels 0.13 eV too high (12%). On SiC those of a C adatom over a second-layer C, which may not be the measured centre, were 2.01 eV too high (62%). Against 46 measured levels of main-group defects in bulk crystals, placed in the middle of such stacks' channels, HSE06 gave a value for 43, and was 0.13 eV off on average (7% of the gap). That missed our marks, but beat predicting no change between like cases. Against 24 measured levels of transition metals placed likewise, HSE06 was 0.18 eV off on average (13% of the gap). That passed our check. Against 9 measured levels in insulators, which are less surely assigned, HSE06 gave a value for 7, and was 0.54 eV off on average (8% of the insulator's calculated gap), mostly too low. That missed our marks, but beat predicting no change between like cases. Against 36 measured valence offsets at insulators, HSE06 was 0.73 eV off on average (36% of their size), mostly too low. That missed our marks, but beat predicting no change between like cases. HSE06's isotropic hyperfine couplings were a median of 22% from 9 measured ones. That missed our marks, but beat predicting no change between like cases."}, {"for": ["50%: a vacancy of O, with amorphous InGaZnO₄"], "about": "Plane-wave PAW DFT, with waves that fade out about a cutoff of 510 eV and end at 561, the one k-point (¼, ¼, ¼) and 0.01 eV of Gaussian smearing. The meta-GGA r²SCAN and the screened hybrid HSE06 each relaxed all the atoms, at a fixed lattice. The learned potential PET-MAD proposed the forms. Each defect is in its lowest held charge, and a group such as OH is whole unless a note says otherwise. A layer's band edges are calculated apart, in the same functional on a k-mesh, and lined up by the potential at its inner atoms. They are the bulk material's, and lack a thin layer's confinement, though a monolayer's are those of the lone sheet. A crystal's have r²SCAN's shift from spin–orbit coupling, which nothing else has, and a glass's lie in the tails of its bands. Against 10 measured activation energies of H₂'s reaction with dangling bonds and of the H's loss, with zero-point terms, HSE06 was 0.35 eV off on average (16% of their size). That missed our marks, but beat predicting no change between like cases. The others' mean misses were: HISS 0.36 eV (17%), r²SCAN 0.39 eV (18%). At the Si and Ge of a channel, its barriers counted from H₂ in the gas were on average 0.33 eV too low (21%), and its energies to free an H atom 0.48 eV too high (18%). Some of the measured barriers count from H₂ dissolved in the oxide, which could move that first error by 0.1 eV (6%) either way. Those are all in Si, SiGe, SiC or SiO₂, and no other material's, passivant's or step's energy was checked. r²SCAN's anharmonic X–H stretches were on average 2.6% from 12 measured ones, some of them on free surfaces. That failed our check, as it did no better between like cases than predicting no change. Against 10 measured levels of dangling bonds at Si and SiC under SiO₂, HSE06 was 0.58 eV off on average (28% of the gap). That failed our check, as it did no better between like cases than predicting no change. On Si its +1/0 levels were on average 0.31 eV too low (28%), and its 0/−1 levels 0.13 eV too high (12%). On SiC those of a C adatom over a second-layer C, which may not be the measured centre, were 2.01 eV too high (62%). Against 46 measured levels of main-group defects in bulk crystals, placed in the middle of such stacks' channels, HSE06 gave a value for 43, and was 0.13 eV off on average (7% of the gap). That missed our marks, but beat predicting no change between like cases. Against 24 measured levels of transition metals placed likewise, HSE06 was 0.18 eV off on average (13% of the gap). That passed our check. Against 9 measured levels in insulators, which are less surely assigned, HSE06 gave a value for 7, and was 0.54 eV off on average (8% of the insulator's calculated gap), mostly too low. That missed our marks, but beat predicting no change between like cases. Against 36 measured valence offsets at insulators, HSE06 was 0.73 eV off on average (36% of their size), mostly too low. That missed our marks, but beat predicting no change between like cases. HSE06's isotropic hyperfine couplings were a median of 22% from 9 measured ones. That missed our marks, but beat predicting no change between like cases. For amorphous Al₂O₃ on amorphous InGaZnO₄, the HSE06 barrier for holes from amorphous InGaZnO₄ into amorphous Al₂O₃, as a mean over its interfaces, is 1.21 eV (127%) under one laboratory's measurement, and has the opposite sign, so which side's band edge is the higher is probably wrong here."}], "members": [{"member": "25%: a vacancy of O, with amorphous InGa₃Zn₂O₈", "note": "At mid-gap HSE06 has the charge +2 when bare, and +3 with the passivant. In HSE06's charge +3 the passivant has left the vacancy's neighbours, and bonds only to O224. The vacancy has itself moved or spread, so that charge's energies and levels include a rearrangement, which the bare defect's may lack. In HSE06's charge +2 the passivant has left the vacancy's neighbours, and bonds only to O224. That charge's energies and levels are those of the open vacancy with the passivant beside it. With the passivant: In HSE06 these atoms have left their sites in the clean stack, by up to 2.1 Å: in charge +3, O224. The energies and levels of such a charge include that rearrangement.", "HSE06": -1.92, "HISS": -1.98, "r²SCAN": -1.58}, {"member": "50%: a vacancy of O, with amorphous InGaZnO₄", "note": "At mid-gap HSE06 has the charge +2 when bare, and +3 with the passivant. In HSE06's charge +3 the passivant has left the vacancy's neighbours, and bonds only to O206. The vacancy has itself moved or spread, so that charge's energies and levels include a rearrangement, which the bare defect's may lack. Bare: In HSE06's charge +2 every held start rebonded, so that the defect left the site at which it was made, or spread into the glass. A level to a charge that stayed includes that rearrangement, which needn't be undone when the carrier returns. With the passivant: In HSE06 these atoms have left their sites in the clean stack, by up to 2.2 Å: in charge +3, In30, O237 and O243. The energies and levels of such a charge include that rearrangement. With the passivant: In HSE06's charge +3 the stack has rebonded well beyond the defect, and an atom over 5 Å away has moved by over 1 Å. Its energy and levels include that rearrangement.", "HSE06": -1.93, "HISS": -2.34, "r²SCAN": -1.38}, {"member": "75%: a vacancy of O, with amorphous In₃GaZn₂O₈", "note": "At mid-gap HSE06 has the charge +2 when bare, and +3 with the passivant. Bare: In HSE06's charge +2 the atoms that have moved or rebonded reach nearly or right across the cell, so that form may need its own periodic images. In HSE06's charge +3 the passivant has left the vacancy's neighbours, and bonds only to O261. The vacancy has itself moved or spread, so that charge's energies and levels include a rearrangement, which the bare defect's may lack. Bare: In HSE06's charge +2 every held start rebonded, so that the defect left the site at which it was made, or spread into the glass. A level to a charge that stayed includes that rearrangement, which needn't be undone when the carrier returns. Bare: In charge +2 the atoms ended in different forms in HSE06 and r²SCAN, so part of their difference is one of structure. With the passivant: In HSE06 these atoms have left their sites in the clean stack, by up to 1.7 Å: in charge +3, O243. The energies and levels of such a charge include that rearrangement. With the passivant: In charge +3 the atoms ended in different forms in HSE06 and r²SCAN, so part of their difference is one of structure. With the passivant: In HSE06's charge +3 the stack has rebonded well beyond the defect, and an atom over 5 Å away has moved by over 1 Å. Its energy and levels include that rearrangement.", "HISS": -1.51, "r²SCAN": -0.94}]}]}